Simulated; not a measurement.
{"material": "amorphous Si₆₂Ca₂₆B₁₂ oxynitride with 41% N", "nominal_atomic_percent": {"B": 5.01, "Ca": 10.86, "N": 23.88, "O": 34.36, "Si": 25.9}, "how_its_cells_were_made": "The learned potential PET-MAD-S 1.6 cooled 6 melts of about 99 atoms (starting temperature 3500 to 4300 K) at 97 to 120 K/ps, with its pressure corrected to DFT's, to 45% of their starting temperature, and then to 300 K in a few ps. VASP, in r²SCAN+rVV10 without spin, then relaxed each glass's atoms and volume at 0 K. Springs kept the hot anions from pairing. So fast a quench leaves more disorder than a real glass has, and the composition may really crystallise or unmix.", "cell": "Number 6 of 6. One cell's values scatter about the glass's.", "atoms_in_the_cell": {"B": 5, "Ca": 11, "N": 23, "O": 34, "Si": 25}, "structure": {"method": "A learned potential's quench, last relaxed in r²SCAN+rVV10 by our DFT code.", "cubic_cell_side_angstrom": 10.673, "positions_angstrom": {"B": [[0.23, 6.77, 5.0], [7.91, 1.98, 3.8], [5.35, 0.37, 1.84], [1.94, 0.09, 8.37], [2.26, 10.45, 2.35]], "Ca": [[3.93, 2.73, 3.05], [9.77, 1.48, 10.18], [1.61, 7.13, 8.27], [1.97, 3.07, 8.54], [7.99, 10.44, 2.35], [4.01, 8.93, 9.63], [2.48, 7.21, 2.58], [7.71, 9.37, 8.19], [1.73, 9.79, 5.82], [4.65, 1.05, 6.81], [9.47, 2.38, 6.4]], "N": [[3.58, 6.15, 9.64], [4.19, 9.72, 5.64], [4.28, 5.03, 1.69], [1.59, 10.07, 1.12], [3.43, 4.78, 7.25], [7.11, 4.36, 1.61], [7.56, 2.56, 10.23], [6.42, 5.84, 3.51], [8.3, 8.08, 9.95], [0.38, 7.47, 6.24], [7.53, 3.26, 4.48], [9.91, 4.04, 0.33], [5.78, 9.88, 1.18], [5.42, 1.8, 1.22], [9.5, 7.03, 4.48], [7.99, 1.97, 2.36], [10.43, 5.98, 9.06], [4.92, 8.16, 3.37], [2.54, 9.65, 3.49], [6.16, 7.07, 1.02], [8.12, 0.87, 4.66], [1.26, 2.38, 0.27], [4.9, 3.2, 5.4]], "O": [[10.64, 3.82, 5.27], [8.9, 6.32, 0.75], [5.95, 7.63, 5.78], [7.0, 4.97, 6.25], [8.73, 9.21, 6.1], [2.21, 9.43, 8.16], [3.92, 7.48, 7.41], [8.16, 4.76, 8.67], [4.98, 0.32, 3.22], [8.2, 8.17, 2.26], [9.12, 4.9, 2.94], [0.14, 8.01, 2.11], [3.91, 3.42, 10.17], [0.91, 3.83, 2.67], [4.14, 5.93, 4.85], [5.54, 9.44, 7.88], [0.31, 8.17, 10.27], [3.69, 8.17, 1.01], [6.93, 2.59, 7.2], [2.7, 1.08, 2.07], [9.73, 9.61, 3.76], [8.21, 0.82, 8.39], [3.49, 0.76, 10.27], [2.55, 3.89, 4.65], [10.55, 0.41, 5.86], [5.48, 1.56, 8.99], [10.33, 3.22, 8.44], [1.88, 4.96, 0.56], [5.94, 6.09, 8.28], [2.47, 1.04, 7.5], [8.31, 7.0, 7.17], [1.15, 0.48, 9.43], [1.12, 6.02, 4.24], [9.61, 10.19, 0.81]], "Si": [[9.28, 10.46, 5.11], [0.19, 9.22, 0.88], [6.49, 3.46, 5.85], [9.34, 7.68, 6.08], [4.9, 8.58, 6.65], [1.01, 4.33, 4.23], [7.03, 2.57, 1.13], [9.71, 4.49, 9.22], [1.98, 0.89, 0.35], [0.86, 3.76, 1.03], [3.78, 4.48, 5.64], [7.58, 4.6, 3.46], [8.83, 4.78, 1.34], [4.17, 9.66, 3.96], [7.11, 1.94, 8.77], [5.14, 8.36, 1.64], [9.72, 7.16, 9.95], [4.27, 5.96, 8.14], [5.41, 6.88, 4.42], [7.73, 7.58, 0.75], [9.56, 8.09, 3.17], [5.83, 5.59, 1.84], [7.36, 5.72, 7.63], [3.5, 4.98, 0.16], [4.62, 1.94, 10.36]]}}, "density": {"method": "The volume that VASP's r²SCAN+rVV10 gave after the learned potential's quench.", "known_error": "It was 4% from the measured density (root mean square) in 45 oxide glasses and dense films.", "g_per_cm3": 2.82}, "thermal_conductivity": {"method": "Calculated by the harmonic theory of Allen and Feldman, in r²SCAN+rVV10 without spin, by our plane-wave PAW DFT code. That relaxed the cell's atoms again at its volume, to 0.003 eV/Å, and found its force constants by perturbation theory, at 500 eV and Γ. They were interpolated to 4×4×4 wavevectors, with the long-ranged forces of the Born charges. A mode's diffusivity sums its couplings to the others by the heat flux, and we gave that sum's delta function a Gaussian's standard deviation of 1.5 meV, which is four spacings of the lower half of the modes. The modes have Bose–Einstein statistics, and the structure is frozen at every temperature. Anharmonicity, the long free paths of sound waves, any electrons' heat and a film's interfaces are left out.", "known_error": "It usually reads low, and it failed its check on films. For about 55 bulk oxide glasses at room temperature, it gave a median 0.8 of the measured value, and 0.65 to 1.1 for eight in ten. About a quarter of those were measured as diffusivities, which we multiplied by our own heat capacities. For 19 oxide and nitride films the median was 0.8 too, but that range was 0.5 to 1.6, and it predicted the changes between one laboratory's films no better than assuming none. In–Zn and In–Ga–Zn oxides read 0.45 to 0.75, and no oxide of Hf or Zr could be checked. Other temperatures are nearly unchecked, and the cold values can be much lower still, as Si₃N₄'s was at 100 K.", "at_300_k_w_per_m_k": 0.911, "along_x_y_and_z_at_300_k_w_per_m_k": [0.847, 0.933, 0.955], "by_temperature_w_per_m_k": {"100 K": 0.426, "150 K": 0.614, "200 K": 0.747, "250 K": 0.841, "300 K": 0.911, "400 K": 1.01, "500 K": 1.06, "600 K": 1.1}}, "dielectric_response": {"method": "Perturbation theory in r²SCAN+rVV10 by our DFT code, on a shifted 2×2×2 mesh, with the ions' part from the harmonic modes at Γ. One soft mode can dominate that part in a cell.", "known_error": "These weren't themselves checked against measurements. In 356 oxide cells both constants were a median 2% above those of a method in VASP, whose static constant erred by about 25% against measured oxides. That one was 1.6 to 1.8 times too high for five of nine films with much La or Zr, and only 0.4 to 0.6 of the four highest measured constants, those of Nb₂O₅, SrTa₂O₆, LaLuO₃ and a bismuth borate.", "electronic_dielectric_constant": 3.15, "static_dielectric_constant": 9.07, "mean_born_charges_e": {"B": 1.97, "Ca": 2.41, "N": -2.19, "O": -1.91, "Si": 3.16}}, "run_times": ["r²SCAN+rVV10 relaxation, perturbation theory with a field and Allen–Feldman sums in our DFT code (98 atoms): 374 s on 16 vCPUs (AMD EPYC)."]}